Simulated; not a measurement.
{"formula": "TiB2", "space_group": "P6/mmm", "property": "relaxed structure and ground state", "method": {"name": "LDA", "program": "dft", "in_general": "The crystal is relaxed with density functional theory in a plane-wave PAW code, using LDA, the local density approximation, with spin. DFT starts from a learned potential's guess (PET-MAD or PET-OMat) where that lies near the starting structure, and from the starting structure too where the guess goes far. A few collinear magnetic orders are tried wherever a moment survives, and the relaxation keeps the starting symmetry unless such an order lowers it. All this is at 0 K, for perfectly ordered crystals, without zero-point energy, spin–orbit coupling, a Hubbard U or long-range dispersion forces.", "caveats": ["Its PAW files were made for PBE, and in tests two programs' LDA formation energies typically differed by 0.01 eV per atom, and by 0.02 in oxides."]}, "values": {"volume_Å3_per_atom": 8.17, "density_g_per_cm3": 4.71, "formation_energy_eV_per_atom": -1.144, "band_gap_eV": 0.0, "magnetic_order": "none"}, "structure": {"cell": {"a": 2.994, "c": 3.159}, "sites": [["Ti", "1a", 0, 0, 0], ["B", "2d", "1/3", "2/3", 0.5]], "relaxed_in": "LDA", "starting_structure": "a measured one from the Crystallography Open Database", "before_relaxation": {"space_group": "P6/mmm", "cell": {"a": 3.029, "c": 3.228}, "sites": [["Ti", "1a", 0, 0, 0], ["B", "2d", "1/3", "2/3", 0.5]]}}, "measured": ["Measured at an unlisted temperature: a = 3.029 Å and c = 3.228 Å (Möhr et al., Zeitschrift für anorganische und allgemeine Chemie, 1996; COD 2002799). The relaxed volume is 4.4% smaller."], "notes_on_the_results": {"notes": ["Relaxed TiB₂: space group P6/mmm, 3 atoms in the primitive cell, 8.17 Å³ per atom, 4.71 g/cm³", "Neighbours: Ti has 12 B at 2.34 Å and 8 Ti (6 at 2.99 and 2 at 3.16 Å). B has 3 B at 1.73 Å and 6 Ti at 2.34 Å.", "Formation energy: −1.144 eV per atom, from ω-Ti (space group P6/mmm; LDA puts this form 24 meV per atom lower than hcp Ti) and α-rhombohedral B (space group R-3m).", "Magnetism: no moments. No lower state came from starting with parallel spins.", "Band gap (LDA): none, so it is a metal. Its electrons could fill whole bands, but these overlap the next by at least 0.86 eV. The density of states at the Fermi level, averaged over about 0.1 eV, is 0.13 per eV per atom."]}, "run_times": {"this_calculation": ["LDA single point, 4 runs (3 atoms): from 1 s (448 k-points, spin-polarised) to 2 s (1,584 k-points, spin-polarised, light settings) on 4 vCPUs (AMD EPYC), summing to 5 s.", "LDA relaxation, 2 runs (3 atoms): 5 s (1,764 k-points, 5 steps) and 8 s (10,164 k-points, 4 steps) on 4 vCPUs.", "LDA single point with band energies, 4 runs (3 atoms, 13×13×13 k-mesh): from 1 s (bands at 42 k-points) to 8 s (bands at 1,948 k-points) on 4 vCPUs, summing to 13 s.", "Together these used 2.1 vCPU-minutes."]}}